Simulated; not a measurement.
{"formula": "MnPd3Ga", "space_group": "C2/c", "property": "relaxed structure and formation energy", "method": {"name": "r²SCAN", "program": "dft", "known_error": "On magnetic metals in our tests, it missed measured formation enthalpies by 0.08 eV per atom and volumes by 2% on average. Its competing phases and elements may have used any of our builds. Put on one zero, their energies agreed within 0.13 meV per atom in nine of ten, but about one magnetic run in fifty ended in another state."}, "notes": ["A learned potential took the relaxation's first steps, and DFT finished it. No distortion of lower symmetry was looked for, except any that an order of spins or orbitals brings, so the crystal may be unstable against one.", "The hull is built from a list of measured and predicted phases of these elements, in the same method. Most of those were relaxed by a learned potential and then loosely by DFT, which in a few left the potential's cell as it was.", "In our tests the cohesive energies of 22 transition metals missed by 0.4 eV per atom on average, and a compound carries its elements' errors in proportion.", "The states at the Fermi level are averaged over about 0.1 eV.", "A label such as Pd1 counts that element's sites, in the structure's order.", "Our list of phases has no other structure of this formula, so none was compared.", "r²SCAN can give a metal moments that are too large, or that the real one lacks, and can choose the wrong order."], "caution": "Some of these results are doubtful; see the notes after them.", "values": {"formation_energy_eV_per_atom": -0.551, "energy_above_hull_meV_per_atom": 54, "cohesive_energy_eV_per_atom": 4.22, "band_gap_eV": 0.0, "states_at_fermi_level_per_eV_per_atom": 0.33, "unenhanced_sommerfeld_coefficient_mJ_per_K2_per_mol_of_atoms": 0.79, "density_g_per_cm3": 10.04, "volume_Å3_per_atom": 14.69, "magnetic_order": "antiferromagnetic", "kind_of_order_is_decided_in_this_method": true, "net_moment_μB_per_formula_unit": 0.0, "dimensions_of_bonding": 3, "is_polar": false, "nearest_neighbours_Å": {"Pd–Ga": 2.58, "Mn–Pd": 2.6}, "neighbours": {"Mn": "9 Pd (8 at 2.60 to 2.70 and 1 at 3.12 Å) and 3 Ga (2 at 2.88 and 1 at 3.11 Å)", "Pd1": "3 Ga (2 at 2.58 and 1 at 3.07 Å), 2 Mn at 2.61 Å and 7 Pd (4 at 2.83, 2 at 2.88 and 1 at 2.89 Å)", "Pd2": "4 Mn (2 at 2.69 and 2 at 2.70 Å), 4 Ga (2 at 2.72 and 2 at 2.73 Å) and 4 Pd (2 at 2.88 and 2 at 2.89 Å) [cuboctahedron]", "Pd3": "2 Ga at 2.58 Å, 3 Mn (2 at 2.60 and 1 at 3.12 Å) and 7 Pd at 2.83 to 2.89 Å", "Ga": "9 Pd (8 at 2.58 to 2.73 and 1 at 3.07 Å) and 3 Mn (2 at 2.88 and 1 at 3.11 Å)"}, "lowest_mixture_of_other_formulas": [{"formula": "Pd2Ga", "space_group": "Pnma", "share_of_atoms": 0.6, "formation_energy_eV_per_atom": -0.645, "structure_is_from": "the Materials Project"}, {"formula": "MnPd", "space_group": "P4/mmm", "share_of_atoms": 0.4, "formation_energy_eV_per_atom": -0.544, "structure_is_from": "the Materials Project"}], "energy_above_that_mixture_meV_per_atom": 54}, "structure": {"cell": {"a": 4.441, "b": 15.085, "c": 4.441, "beta": 99.07}, "sites": [["Mn", "4e", 0, 0.1486, 0.25], ["Pd", "4e", 0, 0.5582, 0.25], ["Pd", "4e", 0, 0.7497, 0.25], ["Pd", "4e", 0, 0.9415, 0.25], ["Ga", "4e", 0, 0.3546, 0.25]], "relaxed_in": "r²SCAN", "before_relaxation": {"source": "a calculated one from the Alexandria database", "space_group": "C2/c", "cell": {"a": 4.398, "b": 15.591, "c": 4.395, "beta": 96.82}, "sites": [["Mn", "4e", 0, 0.1496, 0.25], ["Pd", "4e", 0, 0.5587, 0.25], ["Pd", "4e", 0, 0.7494, 0.25], ["Pd", "4e", 0, 0.9418, 0.25], ["Ga", "4e", 0, 0.3518, 0.25]]}}, "notes_on_the_results": {"notes": ["The formation energy is relative to antiferromagnetic δ-Mn (lower in r²SCAN than its usual form), fcc Pd (ferromagnetic in r²SCAN, unlike the real metal; the moments lower that metal by about 10 meV per Pd atom) and α-Ga.", "In its magnetic order, a distortion strains the crystal by up to 0.2% and shifts atoms by up to 0.01 Å, which is averaged out in the structure that is given."]}, "run_times": {"relaxation_and_ground_state": ["The learned potential PET-OMat, first guess at the structure, which DFT may not use (10 atoms): 8 s on 4 vCPUs (AMD EPYC).", "r²SCAN single point (10 atoms, 60 k-points, spin-polarised): 14 s on 4 vCPUs (AMD EPYC).", "r²SCAN single point, 21 runs (spin-polarised): from 11 s (10 atoms, 240 k-points, light settings) to 67 s (20 atoms, 336 k-points) on 16 vCPUs (AMD EPYC), summing to 9.0 min.", "r²SCAN relaxation, 3 runs (spin-polarised): from 30 s (10 atoms, 320 k-points, 6 steps) to 54 s (10 atoms, 675 k-points, 7 steps) on 16 vCPUs (AMD EPYC), summing to 2.3 min.", "r²SCAN single point with band energies, 2 runs (20 atoms, 336 k-points, spin-polarised): 2.1 min (bands at 213 k-points) and 4.1 min (bands at 214 k-points) on 16 vCPUs (AMD EPYC).", "Together these used 4.7 vCPU-hours."]}}